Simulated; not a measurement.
{"formula": "Ba3Sc2O5S", "space_group": "P4/mmm", "property": "Seebeck coefficient against doping and temperature", "of": {"carriers": "holes"}, "method": {"name": "Boltzmann equation at a constant relaxation time, on r²SCAN's bands with spin–orbit coupling", "program": "The DFT code and BoltzTraP2 26.3.1", "known_error": "In our only tests with gaps over 1 eV in r²SCAN, on three oxides and TiCoSb, whose gaps reach 2.2 eV, it fell short of all 14 measured coefficients, typically by a third. Our checks add no k-points between the lines that a note describes, so a value can occasionally be off by several times what they show, above all where many bands cross near an edge, as in a supercell."}, "notes": ["Each mass is that of one parabolic band with as many holes and the same conductivity or Seebeck coefficient.", "While one sign of carrier conducts, the coefficient depends on how the relaxation time changes with energy, and not on its length. The second set of values has scattering in proportion to the density of states, which in doped crystals missed measurements by more, nearly always falling short, and sometimes had the wrong sign.", "Doping only moves the Fermi level in the static crystal's bands, which is crude at 10²¹ per cm³. Phonon drag and polarons are left out, and whether the crystal can be so doped or so heated isn't calculated.", "The remaining notes are on the crystal's structure and ground state.", "The gap in r²SCAN is typically 20 to 30% too narrow, by our tests."], "caution": "Some of these results are doubtful; see the notes after them.", "structure": {"cell": {"a": 4.145, "c": 11.433}, "sites": [["Ba", "1a", 0, 0, 0], ["Ba", "2g", 0, 0, 0.3479], ["Sc", "2h", 0.5, 0.5, 0.1733], ["O", "1c", 0.5, 0.5, 0], ["O", "4i", 0, 0.5, 0.1979], ["S", "1d", 0.5, 0.5, 0.5]], "relaxed_in": "r²SCAN", "starting_structure": "a calculated one, made by putting other elements into a structure from the Materials Project or the Crystallography Open Database and relaxing it with the learned potential PET-OMat"}, "values": {"net_doping_per_cm3": [1e+18, 1e+19, 1e+20, 1e+21], "seebeck_coefficient_microvolt_per_K": {"300 K": [576, 379, 194, 77], "600 K": [687, 490, 296, 128], "900 K": [742, 544, 347, 161]}, "seebeck_coefficient_with_scattering_by_density_of_states_microvolt_per_K": {"300 K": [522, 325, 140, 47], "600 K": [621, 423, 231, 85], "900 K": [683, 485, 290, 121]}, "seebeck_coefficient_by_axis_microvolt_per_K": {"a": {"300 K": [577, 380, 195, 77], "600 K": [688, 490, 297, 128], "900 K": [742, 544, 347, 161]}, "c": {"300 K": [488, 291, 107, -11], "600 K": [581, 383, 190, 29], "900 K": [643, 445, 250, 91]}}, "conductivity_over_relaxation_time_1e18_per_ohm_m_s": {"300 K": [0.016, 0.16, 1.5, 13], "600 K": [0.014, 0.14, 1.4, 13], "900 K": [0.013, 0.13, 1.3, 12]}, "conductivity_over_relaxation_time_by_axis_1e18_per_ohm_m_s": {"a": {"300 K": [0.024, 0.24, 2.3, 20], "600 K": [0.021, 0.21, 2.0, 19], "900 K": [0.019, 0.19, 1.9, 17]}, "c": {"300 K": [0.0005, 0.0048, 0.031, 0.068], "600 K": [0.00019, 0.0019, 0.016, 0.058], "900 K": [0.00011, 0.0011, 0.0097, 0.049]}}, "fermi_level_below_the_valence_band_top_eV": {"300 K": [-0.11, -0.05, 0.02, 0.15], "600 K": [-0.28, -0.16, -0.04, 0.13], "900 K": [-0.48, -0.3, -0.12, 0.1]}, "conductivity_mass_in_electron_masses": {"300 K": [1.7, 1.7, 1.8, 2.1], "600 K": [2.0, 2.0, 2.1, 2.2], "900 K": [2.2, 2.2, 2.2, 2.4]}, "seebeck_mass_in_electron_masses": {"300 K": [1.9, 1.9, 2.0, 2.7], "600 K": [2.2, 2.3, 2.3, 2.5], "900 K": [2.3, 2.3, 2.3, 2.3]}, "highest_power_factor_over_relaxation_time_1e10_W_per_m_K2_s": {"300 K": 8.1, "600 K": 21, "900 K": 30}, "doping_at_that_power_factor_per_cm3": {"300 K": 8e+20, "600 K": 8e+20, "900 K": 1e+21}, "seebeck_coefficient_at_that_power_factor_microvolt_per_K": {"300 K": 90, "600 K": 141, "900 K": 164}, "with_a_coefficient_of_at_least_100_microvolt_per_K": {"highest_power_factor_over_relaxation_time_1e10_W_per_m_K2_s": {"300 K": 8.0}, "doping_at_that_power_factor_per_cm3": {"300 K": 6e+20}, "seebeck_coefficient_at_that_power_factor_microvolt_per_K": {"300 K": 101}}, "gap_of_these_bands_eV": 3.13}, "ground_state": {"method": "r²SCAN", "program": "dft", "energy_above_hull_meV_per_atom": 0, "magnetic_order": "none"}, "notes_on_the_results": {"notes": ["The bands have a gap of 3.13 eV, against a gap of 3.18 eV without spin–orbit coupling.", "Within 0.3 eV of their top, the valence bands have maxima at Γ (one valley) and at Γ (one valley, 0.10 eV lower).", "The sums count the calculated bands' states within 1.2 eV of the band edges, with BoltzTraP2's limit on the Fermi function's argument (fd._FD_XMAX) set to 60. For the second set, our script finds the mean squared velocity at each energy in bins of 0.005 meV, on up to eight randomly shifted k-meshes.", "BoltzTraP2 interpolated the bands from 495 k-points that symmetry leaves distinct, and misses further points near the edges by about 1 meV. The crystal's lattice planes lie up to 11.4 Å apart, so each k-point near a band edge was put on a line of 16 across the zone, at right angles to those planes. As a check, the sums were repeated with lines of half as many, and with a Fourier series that is smoother from one line to the next, each time with other random shifts. That changes the given tables of Seebeck coefficients and conductivities by 1% or less, with a coefficient's size taken as at least 86 μV/K and at most 500.", "The values without an axis are for grains of all orientations side by side. It can conduct under 5% as well along c as it does at best, so the coefficient there is of little use.", "The highest power factor is sought among the dopings of 10¹⁷ to 10²¹ per cm³ that give the coefficient the carriers' own sign, and leave the Fermi level within 0.5 eV of the gap. At 300 K its coefficient is under 100 μV/K in size, so the carriers' own conduction of heat would leave a poor thermoelectric."]}, "run_times": {"this_property": ["r²SCAN+SOC single point with band energies, 3 runs (11 atoms, 50 k-points): from 10 s (bands at 30 k-points) to 21 s (bands at 93 k-points) on 16 vCPUs (AMD EPYC), summing to 41 s.", "r²SCAN+SOC single point with band energies, 2 runs (11 atoms, 50 k-points): 31 s (bands at 193 k-points) and 33 s (bands at 194 k-points) on 16 vCPUs (Intel Xeon).", "BoltzTraP2, band interpolation and Boltzmann transport, 3 runs (11 atoms, 14 bands): from 17 s (268 irreducible k-points) to 31 s (495 irreducible k-points) on 4 vCPUs (AMD EPYC), summing to 71 s.", "BoltzTraP2, band interpolation and search for valleys (11 atoms, 14 bands, 114 irreducible k-points): 2 s on 4 vCPUs (AMD EPYC).", "Together these used 33 vCPU-minutes."]}}